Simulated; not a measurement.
{"material": "amorphous Si₈₅B₁₅ oxynitride with 6% N", "family": "silicate glasses and oxynitrides", "design": {"base": "Si", "second": "B", "second_percent": 15, "third": null, "third_percent": 0, "fourth": null, "fourth_percent": 0, "nitrogen": 6}, "nominal_atomic_percent": {"B": 5.23, "N": 3.91, "O": 61.24, "Si": 29.63}, "method": "The learned potential PET-MAD-S 1.6 cooled 6 melts of about 100 atoms (starting temperature 4200 to 4500 K) at 120 K/ps, with its pressure corrected to DFT's, to 45% of their starting temperature, and then to 300 K in a few ps. r²SCAN+rVV10 then relaxed each glass's atoms and volume at 0 K. Springs kept the hot anions from pairing. So fast a quench leaves more disorder than a real glass has, and the composition may really crystallise or unmix. VASP then calculated the cells in r²SCAN+rVV10 at one k-point, without spin. A cell counts as relaxed if no force is over 0.15 eV/Å. A learned potential proposes how the ions follow a strain or a field, and directions in which it slides are pinned. That can leave one cell's modulus a fifth too high. The moduli are Voigt's averages, an upper bound. Neighbours are counted within 1.32 times the cation's usual distance to its three nearest anions, and their means are over the cations. The mean bond length averages each kind of bond's median. The formation energy is from the elements' crystals and molecules, whose runs had their own cutoff and k-meshes, with no correction. The electrons' responses are plain r²SCAN's. The spectrum is of independent electrons on a finer mesh, with the empty bands raised by HSE06's shift. Tauc's line is fitted where α is 30,000 to 200,000 per cm, and no gap is given where it ends well below the cells' lowest transitions. The index is at 633 nm, from ε∞ in a finite field, with that spectrum's dispersion.", "check_against_measurements": {"summary": "Against measurements on dense films and bulk glasses of oxides and oxynitrides, this method's mean error, and its root-mean-square error in a change, were: density 1% low and 5% (45 cases); Young's modulus 18% low and 21% (29 cases); index 1% high and 3% (34 cases); dielectric constant κ 3% low and 37% (76 cases); Tauc gap 13% low and 23% (31 cases, and 1 with no value). Over amorphous materials of all sorts, they were 1% high and 2% for 50 bond lengths, and 1% high and 13% for 53 coordination numbers. No formation energy or thermal conductivity was compared.", "properties": {"density": {"bar": "met", "least_change_taken_as_resolved": "12%"}, "Young's modulus": {"bar": "missed, with an error in a change of 21% (23% among films), against a bar of 11% and 64% for predicting no change", "least_change_taken_as_resolved": "26%"}, "refractive index": {"bar": "missed, with an error in a change of 4.1% among films, against a bar of 3.5% and 19% for predicting no change", "least_change_taken_as_resolved": "7%"}, "dielectric constant κ": {"bar": "missed, with an error in a change of 37% (45% among films), against a bar of 15% and 90% for predicting no change", "least_change_taken_as_resolved": "57%"}, "Tauc gap": {"bar": "missed, with an error in a change of 23%, against a bar of 9% and 39% for predicting no change", "least_change_taken_as_resolved": "26%"}, "mean bond length": {"bar": "missed, with an error in a change of 2.7% among films, against a bar of 2% and 22% for predicting no change", "least_change_taken_as_resolved": "4%"}, "mean coordination number": {"bar": "missed, with an error in a change of 13% (15% among films), against a bar of 10% and 69% for predicting no change", "least_change_taken_as_resolved": "17%"}}}, "density_g_per_cm3": {"mean": 2.2, "standard_error": 0.028, "cells": 6}, "youngs_modulus_gpa": {"mean": 67.529, "standard_error": 4.328, "cells": 6}, "refractive_index": {"mean": 1.489, "standard_error": 0.003, "cells": 4}, "static_dielectric_constant": {"mean": 3.986, "standard_error": 0.135, "cells": 4}, "tauc_gap_ev": {"mean": 7.227, "standard_error": 0.068, "cells": 4}, "mean_coordination": {"mean": 3.851, "standard_error": 0.008, "cells": 6}, "mean_bond_length_angstrom": {"mean": 1.6, "standard_error": 0.001, "cells": 6}, "formation_energy_ev_per_atom": {"mean": -2.77, "standard_error": 0.013, "cells": 6}, "reuss_lower_bound_on_youngs_modulus_gpa": 59.518, "neighbours": {"B": {"N": {"number": 0.323, "median_distance_angstrom": 1.456}, "O": {"number": 2.677, "median_distance_angstrom": 1.368}}, "N": {"B": {"number": 0.435, "median_distance_angstrom": 1.456}, "Si": {"number": 2.348, "median_distance_angstrom": 1.729}}, "O": {"B": {"number": 0.227, "median_distance_angstrom": 1.368}, "Si": {"number": 1.787, "median_distance_angstrom": 1.622}}, "Si": {"N": {"number": 0.305, "median_distance_angstrom": 1.729}, "O": {"number": 3.695, "median_distance_angstrom": 1.622}}}, "spectrum": {"note": "Near and below the gap it includes the defect states that so fast a quench leaves.", "photon_energy_ev": [6.2, 6.7, 7.2, 7.7, 8.2, 8.7, 9.2, 9.7, 10.2], "epsilon_2": [0.023, 0.031, 0.159, 0.113, 0.19, 0.391, 0.636, 1.01, 1.269]}, "notes_on_the_results": {"remarks": ["HSE06's highest filled and lowest empty levels at Γ, which may be a defect's, lie 6.32, 4.40, 6.37, 5.33 eV apart in the cells. It puts the six levels on each side of the gap 1.03 eV further apart, on average, than r²SCAN does.", "Tauc's line is fitted to the cells' mean r²SCAN spectrum of independent electrons, raised by that much, where α is 30,000 to 200,000 cm⁻¹. α first reaches 10,000 cm⁻¹ at 6.80 eV and 100,000 cm⁻¹ at 8.75 eV.", "The cells' own indices are 1.497, 1.484, 1.485, 1.489, and those cells' mean density is 2.211 g/cm³."]}, "run_times": ["melt and quench on the learned potential PET-MAD-S 1.6 (with VASP's single points, to correct its pressure), 6 runs (98 to 103 atoms): 6,037 to 6,638 s each on 4 vCPUs (AMD EPYC).", "r²SCAN+rVV10 relaxation in VASP, 6 runs (98 to 103 atoms): 210 to 751 s each on 16 vCPUs (AMD EPYC, Intel Xeon).", "r²SCAN response to a field in VASP, 4 runs (98 to 103 atoms): 755 to 2,347 s each on 16 vCPUs (AMD EPYC, Intel Xeon).", "r²SCAN response to a field in VASP (again, by damped steps, as the Born charges had missed their sum rule), 3 runs (98 to 103 atoms): 2,187 to 3,184 s each on 16 vCPUs (AMD EPYC).", "r²SCAN+rVV10 force constants in VASP, 4 runs (98 to 103 atoms): 532 to 809 s each on 16 vCPUs (AMD EPYC).", "r²SCAN+rVV10 elastic constants in VASP, 6 runs (98 to 103 atoms): 805 to 1,192 s each on 16 vCPUs (AMD EPYC, Intel Xeon).", "HSE06 levels in VASP, 4 runs (98 to 103 atoms): 121 to 398 s each on 16 vCPUs (AMD EPYC, Intel Xeon).", "r²SCAN optical spectrum in VASP, 4 runs (98 to 103 atoms): 625 to 789 s each on 16 vCPUs (AMD EPYC)."]}